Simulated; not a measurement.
{"formula": "Bi2MgCrO6", "space_group": "P-1", "property": "band gap", "method": {"name": "HSE06, without phonons or spin–orbit coupling", "program": "dft", "known_error": "In our tests on 44 magnetic insulators of 3d metals, HSE06 missed the measured gap, mostly an edge of absorption, by 0.7 eV on average, and was usually too wide."}, "notes": ["The least direct gap is taken within one spin.", "Spin–orbit coupling, which is left out, may narrow or close this gap.", "In our tests on 266 insulators with bismuth, it took 0.45 eV off the gap in the median, and up to 1.7.", "HSE06's band edges were sought on its k-mesh, at points where the ground state's bands lie at or near their edges, and where its own levels pointed to a narrower gap. So a place that symmetry doesn't fix is usually taken from those bands, and is only rough.", "HSE06 can hold up moments and open a false gap in a compound that is really a metal, as many with one d electron or a mixed valence are.", "HSE06 with spin–orbit coupling isn't set up here for magnets.", "Coordinates of k are in the reciprocal axes of the conventional cell.", "The remaining notes are on the crystal's structure and ground state.", "r²SCAN+U can choose the wrong magnetic order, or give one to a crystal that really has none.", "With a U, an order of the d orbitals can distort a crystal far more than it really does."], "caution": "The crystal's structure or ground state is in some doubt; see the notes after the results.", "structure": {"cell": {"a": 5.43, "b": 5.458, "c": 5.502, "alpha": 60.74, "beta": 89.56, "gamma": 60.27}, "sites": [["Bi", "2i", 0.2213, 0.5222, 0.7178], ["Mg", "1a", 0, 0, 0], ["Cr", "1f", 0.5, 0, 0.5], ["O", "2i", 0.199, 0.4909, 0.3122], ["O", "2i", 0.1994, 0.9964, 0.3195], ["O", "2i", 0.352, 0.9278, 0.819]], "relaxed_in": "r²SCAN+U (U = 1 eV on Cr)", "starting_structure": "a calculated one from the Alexandria database"}, "values": {"band_gap_eV": 1.14, "gap_type": "indirect", "valence_top_at": "near k = (−0.23, 0.36, 0.55)", "conduction_bottom_at": "Γ", "least_direct_gap_eV": 1.51, "least_direct_gap_at": "zone-boundary point k = (0, 0.5, 0.5)", "band_gap_with_spin_orbit_eV": null, "sizes_of_the_largest_moments_within_atomic_spheres_μB": {"Cr": 1.7}}, "ground_state": {"method": "r²SCAN+U", "program": "dft", "energy_above_hull_meV_per_atom": 89, "band_gap_eV": 0.0, "band_gap_with_spin_orbit_eV": 0.0, "magnetic_order": "ferromagnetic", "kind_of_order_is_decided_in_this_method": false}, "notes_on_the_results": {"notes": ["Both edges belong to the majority spin.", "The structure was relaxed as a metal's, since r²SCAN+U leaves it no gap.", "The remaining notes are on the crystal's structure and ground state.", "The crystal's relaxation began in space group C2/m with 10 atoms in the primitive cell, and didn't keep that symmetry.", "The magnetic order is undecided, since the lowest states are too close to rank with confidence.", "The crystal comes out as a metal with its U, which suits insulators: a U favours moments, and an order of charges or orbitals that would open a gap can be missed.", "Spin–orbit coupling takes the ground state's density of states at the Fermi level from 0.07 to 0.09 per eV per atom."]}, "run_times": {"this_property": ["HSE06 single point with band energies, 2 runs (10 atoms, 5×5×5 k-mesh, spin-polarised): 70 s (bands at 5 k-points) and 89 s (bands at 7 k-points) on 16 vCPUs (AMD EPYC)."]}}